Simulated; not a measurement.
{"formula": "Ca2Pd5Au4", "space_group": "Fmmm", "property": "electric field gradients and quadrupole couplings", "method": {"name": "r²SCAN", "program": "our DFT code", "known_error": "These runs use's own PAW data, which differ from the ground state's."}, "notes": ["The gradients are for atoms at rest. Vzz is the tensor's principal value of largest size. A coupling is the size of eQVzz/h, for the isotope's tabulated quadrupole moment Q (Stone, IAEA, INDC(NDS)-0833, 2021). A site's number counts its element's sites in the structure's order.", "Spin–orbit coupling is left out, which can move the gradients at and beside Au. In our tests it moved some heavy elements' by next to nothing, and Bi's in Bi₂Se₃ by over half."], "caution": "Some of these results are doubtful; see the notes after them.", "values": {"sites": {"Ca": {"Vzz_1e21_V_per_m2": 2.81, "asymmetry": 0.29, "isotope": "43Ca", "quadrupole_coupling_size_MHz": 2.77, "highest_NQR_line_MHz": 0.588}, "Pd1": {"Vzz_1e21_V_per_m2": 4.99, "asymmetry": 0.28, "isotope": "105Pd", "quadrupole_coupling_size_MHz": 79.6, "highest_NQR_line_MHz": 23.5}, "Pd2": {"Vzz_1e21_V_per_m2": 6.92, "asymmetry": 0.31, "isotope": "105Pd", "quadrupole_coupling_size_MHz": 110, "highest_NQR_line_MHz": 32.5}, "Pd3": {"Vzz_1e21_V_per_m2": 1.54, "asymmetry": 0.83, "isotope": "105Pd", "quadrupole_coupling_size_MHz": 24.5, "highest_NQR_line_MHz": 6.67}, "Au": {"Vzz_1e21_V_per_m2": -19.3, "asymmetry": 0.21, "Vzz_axis": "at 31° to its shortest bond (to Pd)", "isotope": "197Au", "quadrupole_coupling_size_MHz": 256, "highest_NQR_line_MHz": 129}}}, "structure": {"cell": {"a": 5.463, "b": 9.123, "c": 17.69}, "sites": [["Ca", "8i", 0, 0, 0.374], ["Pd", "4a", 0, 0, 0], ["Pd", "8e", 0.25, 0.25, 0], ["Pd", "8f", 0.25, 0.25, 0.25], ["Au", "16m", 0, 0.1629, 0.1282]], "relaxed_in": "r²SCAN", "starting_structure": "a calculated one from the Alexandria database"}, "ground_state": {"method": "r²SCAN", "program": "our DFT code", "energy_above_hull_meV_per_atom": 96, "magnetic_order": "none"}, "notes_on_the_results": {"notes": ["By Löwdin's projections in our DFT code, Au's d orbitals hold 9.71 electrons, and dxy + dx²−y² − (dxz + dyz)/2 − dz² is +0.05, with z along the axis of Vzz. These counts move charge from anions to cations, so they compare only between sites with like neighbours, and to about 0.03 electron. A positive imbalance makes Vzz more positive, but uneven p orbitals, which aren't counted, often outweigh it.", "The gradient at Pd1, Pd2 and Pd3 is what is left of large parts that cancel. In our repeats of gradients over 0.3 × 10²¹ V/m² that passed our other checks, our DFT code's and VASP's sizes differed by over a quarter at 3 of 36 sites of Pd.", "The gradient at Au is less sure than the known error says. Those of linear gold(I) were 11 to 38% too small, and those of square-planar gold(III) up to 1.9 mm/s off, most of all where the measured one is near zero.", "At Ca, Pd1, Pd2 and Pd3, a coarser mesh of k-points may change the gradient by up to a quarter, or by 0.04 × 10²¹ V/m² where it is small.", "Where the asymmetry is near 1, Vzz's sign and axis say little."]}, "run_times": {"this_property": ["Our DFT code, r²SCAN single point with electric field gradients (11 atoms, 864 k-points): 92 s on 4 vCPUs (Intel Xeon).", "Our DFT code, r²SCAN single point with electric field gradients on a coarser k-mesh as a check (11 atoms, 384 k-points): 68 s on 4 vCPUs (Intel Xeon).", "Our DFT code, r²SCAN single point (11 atoms, 384 k-points): 85 s on 4 vCPUs (Intel Xeon).", "Together these used 16 vCPU-minutes."]}}